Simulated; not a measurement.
{"material": "amorphous SiO₂/largely crystalline HfO₂ with an oxide layer of 75% Pr and 25% Gd", "family": "dipole layers between amorphous silica and largely crystalline hafnia", "design": {"dopant": "Pr", "codopant": "Gd", "share": 25}, "added_cations_1e14_per_cm2": {"Gd": 1.81, "Pr": 5.44}, "method": "Learned potentials made this structure. NEP89 quenched the two films, and PET-MAD relaxed them, and then, with every mass set to 25 u, melted the middle of the stack at 5000 K, held it at 3200 K for 4.5 ps, cooled it to 1400 K in 9 ps and then to 100 K, and relaxed it. r²SCAN in VASP at 420 eV (PAW, Γ point, dipole correction) then relaxed it for up to 12 steps, towards 0.12 eV/Å. Atoms tagged 0 stayed where the potentials put them, and those tagged 2 moved as one body. A threshold shift is the vacuum step of a blank, which is the same stack with a layer of HfO₂, less this stack's. The learned potential is poor for open 4f shells, so it melted Y in place of Gd, and only the DFT relaxation tells the two apart. There Gd is trivalent, with its 4f electrons held in the core, so their levels are left out of the gap. The learned potential is poor for open 4f shells, so it melted La in place of Pr, and only the DFT relaxation tells the two apart. There Pr is trivalent, with its 4f electrons held in the core, so their levels are left out of the gap. Our DFT code has no PAW file of Eu, Gd or Yb with 4f in the core, so VASP calculated these cells. The undoped ones are our DFT code's.", "check_against_measurements": "This method missed its check: for six elements, differences between mean shifts were 0.32 V off, where 0.25 was allowed and predicting no change gives 0.44. That supports a large change's direction, and not its size. The other quantities are unchecked. Measured with Gd alone, in other stacks: about −0.35 V from a cap of unknown dose, though +0.11 V without the gate's silicon overlayer (Caraveo-Frescas et al., Applied Physics Letters, 2012). No measured shift was compared for Pr.", "limits": "There is no silicon channel, gate metal or fixed charge, and the layer was put at the interface by hand. The potentials have no explicit long-range electrostatics. PET-MAD's energies favour large dipoles more than r²SCAN's do, so it probably exaggerates differences between layers. The slab's free faces can set its gap. The melt's height is fixed by an assumed volume for each oxide, which the added thickness mostly repeats.", "note": "This is one small glass. Its step scatters from glass to glass by 0.6 to 1.2 V, depending on the layer, so only the mean of many is a prediction. A state's shares are of its weight inside VASP's PAW spheres, and another division would give other shares.", "caution": "Some of these results are doubtful; see the notes after them.", "zero_of_the_shifts": "The blank only adds HfO₂ to HfO₂, which should shift nothing, yet its vacuum step lies 0.26 ± 0.05 V from that of the stack with no layer, for an unknown cause. So the zero of these shifts is unsure by about that much, and those from the blank were mostly more negative than the measured ones.", "threshold_shift_of_all_cells_V": {"mean": -0.551, "standard_error": 0.065, "cells": 128, "mean_from_the_stack_with_no_layer": -0.287}, "r2SCAN": {"vacuum_step_hafnia_less_silica_eV": -0.059, "slab_gap_eV": 4.146, "highest_filled_state_shares": {"O": 0.93, "Si": 0.0, "Hf": 0.07, "Pr": 0.0, "Gd": 0.0}, "lowest_empty_state_shares": {"O": 0.27, "Si": 0.07, "Hf": 0.1, "Pr": 0.42, "Gd": 0.15}, "threshold_shift_V": -1.306, "largest_force_left_eV_per_angstrom": 0.194, "dopants": {"Gd": {"effective_coordination_number": 5.51, "oxygen_bond_angstrom": 2.315, "share_of_its_oxygens_on_Si": 0.73, "share_of_its_oxygens_on_Hf": 0.18}, "Pr": {"effective_coordination_number": 5.06, "oxygen_bond_angstrom": 2.381, "share_of_its_oxygens_on_Si": 0.43, "share_of_its_oxygens_on_Hf": 0.48}}, "Si_O_Si_bridges": 41, "oxygens_on_one_Si": 14, "O_O_bonds": 0}, "structure_from_the_learned_potentials": {"cell_angstrom": [10.5, 10.5, 29.0], "elements": "O O O O O Si Si O Si Si Si Si O O O O O O Si O O O Si O Si Si O Si Si O O O O O O Si O O O O Si O O O O Si Si Si O O O Si Si Si O O O O O O O Si O O O Si O O Si Si O O Hf O O O Hf Hf O O O O Hf O O Hf O O Hf O Hf O O O Hf O O O O O Hf Hf O O O O O O O Hf O O O O O O O Hf Hf Hf Hf O O O O O Hf O O Hf Hf O O Hf Hf O O Hf Hf O Hf Hf O O O Pr O O O Pr O O O O O Gd O O Gd O Pr Pr Pr Pr", "tags": "00011101110100101100001110110011101000110001010010101100001001111000111112211211212111211122221112222112222221121112112221112222221211211211122111111111111111111111", "positions_angstrom": [[0.65, 7.372, 8.5], [7.923, 1.244, 8.729], [8.606, 9.774, 5.716], [2.731, 4.95, 11.182], [0.712, 0.792, 11.574], [8.032, 6.601, 9.843], [7.054, 9.508, 6.159], [7.058, 6.657, 11.116], [8.178, 2.792, 9.038], [5.621, 6.08, 11.614], [3.577, 5.791, 7.091], [4.862, 4.223, 16.448], [9.646, 9.429, 8.024], [1.666, 3.479, 5.164], [8.88, 7.974, 9.977], [0.365, 2.667, 7.262], [0.446, 4.085, 11.739], [2.707, 7.462, 10.412], [6.63, 6.561, 6.894], [2.725, 1.775, 6.786], [2.504, 6.864, 6.492], [7.392, 6.573, 8.339], [2.0, 3.604, 11.706], [0.579, 8.955, 10.472], [6.883, 3.425, 11.598], [6.426, 0.661, 8.466], [5.792, 0.517, 9.981], [9.539, 4.106, 11.002], [10.016, 9.482, 6.456], [9.395, 3.806, 5.391], [9.547, 2.911, 9.895], [9.137, 5.433, 10.152], [3.755, 5.304, 15.944], [0.58, 0.2, 6.272], [4.849, 0.172, 12.589], [1.262, 1.297, 7.275], [8.175, 3.65, 7.704], [7.003, 2.709, 5.465], [6.977, 3.41, 9.971], [4.839, 6.022, 10.179], [0.353, 3.848, 6.115], [1.536, 0.612, 8.704], [5.041, 6.431, 7.183], [6.549, 1.978, 12.166], [3.737, 4.37, 6.345], [2.132, 8.809, 11.067], [5.783, 1.675, 5.774], [3.136, 2.977, 5.78], [8.4, 3.794, 12.139], [4.432, 2.27, 5.047], [2.407, 3.083, 13.179], [7.929, 3.869, 6.118], [3.245, 5.969, 10.036], [1.698, 0.932, 10.297], [6.676, 9.743, 7.731], [6.801, 7.912, 5.989], [5.627, 1.62, 7.409], [6.175, 0.134, 5.332], [4.866, 6.876, 12.749], [0.434, 5.36, 6.732], [0.163, 8.031, 6.039], [10.196, 8.46, 9.197], [2.829, 10.234, 10.61], [5.847, 4.529, 12.11], [9.578, 0.486, 14.467], [0.928, 6.899, 6.945], [2.892, 5.455, 8.522], [7.207, 5.324, 6.007], [6.141, 0.441, 11.637], [10.282, 6.448, 14.959], [2.384, 2.403, 10.613], [3.405, 8.745, 15.764], [10.404, 2.562, 18.397], [1.578, 0.119, 21.94], [10.323, 8.224, 23.95], [10.344, 9.194, 20.111], [7.98, 5.742, 16.507], [3.326, 1.536, 22.424], [6.992, 7.378, 16.501], [8.521, 3.811, 17.792], [6.827, 0.166, 23.895], [4.017, 2.801, 16.152], [10.324, 6.784, 22.427], [5.257, 6.521, 18.355], [1.173, 9.118, 17.979], [8.532, 5.047, 19.894], [5.074, 7.899, 22.136], [6.807, 9.264, 20.083], [1.535, 10.329, 19.791], [9.924, 6.984, 16.475], [5.075, 9.372, 23.525], [8.586, 5.37, 21.941], [3.325, 0.166, 23.896], [8.572, 7.896, 22.139], [3.317, 2.558, 18.665], [10.313, 3.988, 19.826], [10.286, 6.493, 20.292], [6.821, 8.225, 23.953], [5.075, 2.65, 22.133], [6.826, 5.415, 23.896], [5.075, 4.122, 23.524], [1.62, 5.185, 19.8], [8.612, 8.987, 18.266], [10.328, 5.415, 23.9], [3.325, 5.417, 23.898], [3.326, 8.226, 23.951], [8.586, 0.119, 21.941], [1.577, 5.369, 21.941], [10.327, 0.164, 23.898], [10.257, 7.701, 18.559], [3.313, 9.315, 19.751], [8.575, 2.648, 22.138], [3.321, 6.446, 20.273], [4.978, 1.314, 18.298], [1.404, 6.452, 18.308], [1.574, 7.897, 22.14], [0.111, 2.448, 16.259], [5.076, 10.362, 19.792], [3.324, 6.787, 22.425], [6.823, 6.786, 22.427], [1.575, 9.372, 23.526], [6.828, 1.689, 16.386], [1.638, 1.214, 18.212], [3.348, 3.968, 20.05], [5.08, 0.123, 21.94], [10.327, 2.975, 23.948], [8.576, 9.37, 23.526], [6.823, 2.976, 23.949], [1.578, 2.647, 22.136], [1.578, 4.121, 23.525], [8.622, 10.349, 19.816], [3.327, 2.975, 23.95], [6.837, 3.939, 19.837], [5.091, 5.238, 19.848], [6.824, 1.538, 22.425], [6.836, 6.501, 20.334], [1.73, 3.758, 18.024], [8.578, 4.121, 23.525], [6.818, 7.878, 18.512], [6.857, 1.281, 20.143], [6.947, 2.402, 18.378], [10.326, 1.534, 22.424], [5.076, 5.372, 21.939], [5.345, 9.282, 17.971], [10.407, 1.288, 20.201], [9.53, 9.569, 12.618], [2.573, 0.837, 15.04], [2.123, 8.901, 12.673], [9.1, 5.252, 14.88], [3.17, 7.155, 14.207], [4.993, 3.914, 18.095], [8.722, 1.29, 18.308], [10.185, 7.689, 13.928], [7.434, 10.042, 11.935], [1.234, 5.682, 14.85], [2.813, 0.739, 12.924], [6.39, 4.488, 15.962], [8.458, 6.387, 18.422], [2.005, 3.661, 15.513], [3.295, 1.296, 20.283], [0.782, 10.478, 16.062], [4.878, 0.305, 16.088], [8.542, 2.455, 15.097], [3.319, 7.742, 17.919]]}, "structure_after_r2SCAN": {"cell_angstrom": [10.5, 10.5, 29.0], "elements": "O O O O O Si Si O Si Si Si Si O O O O O O Si O O O Si O Si Si O Si Si O O O O O O Si O O O O Si O O O O Si Si Si O O O Si Si Si O O O O O O O Si O O O Si O O Si Si O O Hf O O O Hf Hf O O O O Hf O O Hf O O Hf O Hf O O O Hf O O O O O Hf Hf O O O O O O O Hf O O O O O O O Hf Hf Hf Hf O O O O O Hf O O Hf Hf O O Hf Hf O O Hf Hf O Hf Hf O O O Pr O O O Pr O O O O O Gd O O Gd O Pr Pr Pr Pr", "tags": "00011101110100101100001110110011101000110001010010101100001001111000111112211211212111211122221112222112222221121112112221112222221211211211122111111111111111111111", "positions_angstrom": [[0.65, 7.372, 8.5], [7.923, 1.244, 8.729], [8.606, 9.774, 5.716], [2.75, 5.049, 11.15], [0.791, 0.852, 11.517], [8.105, 6.583, 9.806], [7.054, 9.508, 6.159], [7.158, 6.543, 11.082], [8.192, 2.788, 9.03], [5.691, 6.043, 11.529], [3.577, 5.791, 7.091], [5.068, 4.29, 16.019], [9.646, 9.429, 8.024], [1.666, 3.479, 5.164], [8.927, 7.967, 9.975], [0.365, 2.667, 7.262], [0.492, 4.09, 11.675], [2.826, 7.542, 10.295], [6.63, 6.561, 6.894], [2.725, 1.775, 6.786], [2.504, 6.864, 6.492], [7.392, 6.573, 8.339], [2.054, 3.66, 11.587], [0.651, 9.0, 10.415], [6.917, 3.419, 11.569], [6.426, 0.661, 8.466], [5.781, 0.548, 9.972], [9.589, 4.118, 10.948], [10.016, 9.482, 6.456], [9.395, 3.806, 5.391], [9.563, 2.888, 9.877], [9.227, 5.419, 10.044], [3.947, 5.394, 15.586], [0.58, 0.2, 6.272], [4.967, 0.193, 12.65], [1.262, 1.297, 7.275], [8.175, 3.65, 7.704], [7.003, 2.709, 5.465], [6.994, 3.423, 9.945], [4.911, 5.973, 10.09], [0.353, 3.848, 6.115], [1.536, 0.612, 8.704], [5.041, 6.431, 7.183], [6.676, 1.952, 12.133], [3.737, 4.37, 6.345], [2.217, 8.861, 10.978], [5.783, 1.675, 5.774], [3.136, 2.977, 5.78], [8.44, 3.821, 12.088], [4.432, 2.27, 5.047], [2.513, 3.086, 13.01], [7.929, 3.869, 6.118], [3.313, 6.02, 9.995], [1.769, 0.995, 10.251], [6.676, 9.743, 7.731], [6.801, 7.912, 5.989], [5.627, 1.62, 7.409], [6.175, 0.134, 5.332], [4.968, 6.946, 12.575], [0.434, 5.36, 6.732], [0.163, 8.031, 6.039], [10.227, 8.477, 9.194], [2.909, 10.295, 10.536], [5.846, 4.494, 12.071], [9.708, 0.554, 14.159], [0.928, 6.899, 6.945], [2.892, 5.455, 8.522], [7.207, 5.324, 6.007], [6.201, 0.426, 11.613], [10.421, 6.436, 14.508], [2.407, 2.502, 10.445], [3.705, 8.842, 15.451], [10.579, 2.649, 18.04], [1.788, 0.187, 21.464], [10.533, 8.292, 23.475], [10.539, 9.267, 19.661], [8.172, 5.785, 16.104], [3.536, 1.604, 21.948], [7.223, 7.428, 16.06], [8.682, 3.88, 17.351], [7.037, 0.234, 23.419], [4.22, 2.886, 15.713], [10.534, 6.852, 21.951], [5.476, 6.6, 17.91], [1.379, 9.184, 17.57], [8.707, 5.131, 19.45], [5.284, 7.967, 21.661], [7.034, 9.329, 19.628], [1.732, 10.397, 19.365], [10.106, 7.032, 16.011], [5.285, 9.44, 23.05], [8.796, 5.438, 21.465], [3.535, 0.234, 23.421], [8.782, 7.964, 21.663], [3.521, 2.625, 18.253], [10.492, 4.095, 19.394], [10.503, 6.578, 19.824], [7.031, 8.293, 23.477], [5.285, 2.718, 21.658], [7.036, 5.483, 23.42], [5.285, 4.189, 23.048], [1.83, 5.274, 19.338], [8.835, 9.055, 17.804], [10.538, 5.483, 23.425], [3.535, 5.485, 23.422], [3.536, 8.294, 23.475], [8.796, 0.187, 21.465], [1.787, 5.437, 21.466], [10.537, 0.232, 23.422], [10.468, 7.758, 18.108], [3.526, 9.431, 19.309], [8.785, 2.715, 21.662], [3.524, 6.524, 19.798], [5.169, 1.401, 17.883], [1.614, 6.526, 17.837], [1.784, 7.965, 21.664], [0.252, 2.543, 15.918], [5.311, 10.444, 19.349], [3.534, 6.854, 21.95], [7.033, 6.854, 21.951], [1.785, 9.439, 23.05], [7.015, 1.768, 15.987], [1.799, 1.312, 17.831], [3.569, 4.054, 19.599], [5.29, 0.191, 21.464], [10.537, 3.042, 23.472], [8.786, 9.438, 23.05], [7.033, 3.044, 23.474], [1.788, 2.715, 21.661], [1.788, 4.188, 23.05], [8.821, 10.399, 19.366], [3.537, 3.043, 23.474], [7.033, 4.018, 19.389], [5.304, 5.309, 19.387], [7.034, 1.605, 21.949], [7.054, 6.571, 19.87], [1.915, 3.832, 17.651], [8.788, 4.189, 23.049], [7.033, 7.954, 18.042], [7.058, 1.34, 19.686], [7.137, 2.468, 17.934], [10.536, 1.602, 21.948], [5.286, 5.44, 21.464], [5.581, 9.371, 17.549], [10.604, 1.362, 19.774], [9.585, 9.581, 12.431], [2.693, 0.895, 14.94], [2.2, 8.929, 12.578], [9.316, 5.169, 14.52], [3.306, 7.221, 14.009], [5.209, 3.976, 17.659], [8.938, 1.358, 17.883], [10.156, 7.582, 13.406], [7.462, 9.979, 11.796], [1.414, 5.765, 14.402], [2.889, 0.761, 12.858], [6.591, 4.551, 15.508], [8.671, 6.462, 17.978], [2.145, 3.764, 15.234], [3.499, 1.38, 19.838], [0.802, 10.659, 15.85], [5.038, 0.364, 15.694], [8.71, 2.604, 14.742], [3.54, 7.868, 17.587]]}, "notes_on_the_results": {"known_limit": "Where our DFT code holds a lanthanide's 4f shell in the core, it uses pslibrary's PAW files with an added f projector. That projector was set by agreement with VASP, so a repeat in VASP isn't wholly independent. "}, "run_times": ["melt and quench of 2 cells with the learned potential PET-MAD, 64 runs (164 atoms): 1,934 to 5,823 s each on 4 vCPUs (AMD EPYC, Intel Xeon).", "r²SCAN relaxation in VASP, 128 runs (164 atoms): 898 to 4,539 s each on 16 vCPUs (AMD EPYC, Intel Xeon).", "HSE06 single point in VASP, 4 runs (164 atoms): 1,324 to 2,390 s each on 16 vCPUs (AMD EPYC, Intel Xeon)."]}